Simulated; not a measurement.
{"formula": "Rb2CdSbH", "space_group": "P2_1/m", "property": "Bader charges", "method": {"name": "r²SCAN+rVV10, with Bader's analysis of the density", "program": "our DFT code", "known_error": "In our tests on over 100 crystals, our DFT code's and VASP's mean charges of an element differed by 0.01 e in the median, and by about 0.3 e at most, in perchlorates, where our DFT code's match a calculation with all the electrons."}, "notes": ["A Bader charge is not an oxidation state: in a salt it's usually smaller, and in an alloy it also counts how the atoms share the space.", "Our own script averages the atoms' charges, and gives any maximum of the density on a bond between two like atoms of a non-metal or metalloid to those atoms.", "The values leave out spin–orbit coupling.", "The remaining notes are on the crystal's structure and ground state.", "The gap in r²SCAN+rVV10 is typically 20 to 30% too narrow, by our tests."], "values": {"mean_charges_e": {"Rb": 0.75, "Cd": 0.2, "Sb": -1.16, "H": -0.54}, "mean_basin_volumes_Å3": {"Rb": 32.0, "Cd": 28.7, "Sb": 56.5, "H": 16.8}}, "structure": {"cell": {"a": 7.515, "b": 4.746, "c": 9.85, "beta": 108.06}, "sites": [["Rb", "2e", 0.1838, 0.25, 0.4003], ["Rb", "2e", 0.2169, 0.25, 0.9576], ["Cd", "2e", 0.5517, 0.25, 0.7544], ["Sb", "2e", 0.6515, 0.25, 0.2905], ["H", "2e", 0.8123, 0.25, 0.8276]], "relaxed_in": "r²SCAN+rVV10", "starting_structure": "a calculated one from the Alexandria database"}, "ground_state": {"method": "r²SCAN+rVV10", "program": "our DFT code", "energy_above_hull_meV_per_atom": 14, "magnetic_order": "none"}, "run_times": {"this_property": ["Our DFT code, r²SCAN+rVV10 single point with Bader charges (10 atoms, 120 k-points): 20 s on 16 vCPUs (Intel Xeon)."]}}